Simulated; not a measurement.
{"formula": "Ba3CoTa2O9", "space_group": "P-3m1", "property": "electronic permittivity and Born charges", "method": {"name": "HSE06 perturbation theory, with the ions held, on the structure from r²SCAN+U (U = 2.3 eV on Co), in its magnetic order and averaged over that order's domains", "program": "dft", "known_error": "In our tests of HSE06 on 15 magnetic insulators, beside four in which it gave no value or didn't finish, the electronic permittivity was typically 6% from the measured one, and no crystal's mean error was much over 10%, except in two compounds of Eu, whose values were 20 and 51% too high."}, "notes": ["The indices and the reflectance, at normal incidence, hold well below the gap and above the vibrations, and the polarisability is by Clausius and Mossotti's relation. A single permittivity is a mean over directions, and the single index and the reflectance follow from the mean electronic permittivity. The principal indices are listed lowest first, and the birefringence is their spread.", "Tensors have x along a and y in the plane of a and b, and a Born tensor is that of the atom at its site's listed position, with a row for each direction of the field. An element's sites are numbered in the structure's order.", "The structure's stability wasn't tested in HSE06.", "The values leave out spin–orbit coupling.", "The remaining notes are on the crystal's structure and ground state.", "In our tests on oxides, the gap in r²SCAN with a U missed measured ones by 0.5 eV on average, and was about as often too wide as too narrow.", "r²SCAN+U can choose the wrong magnetic order, or give one to a crystal that really has none."], "caution": "Some of these results are doubtful; see the notes after them.", "values": {"electronic_permittivity": 4.33, "refractive_index": 2.08, "principal_refractive_indices": [2.071, 2.086, 2.086], "birefringence": 0.015, "reflectance_below_the_gap": 0.123, "electronic_polarisability_Å3_per_formula_unit": 25.9, "electronic_permittivity_tensor": [[4.35, 0, 0], [0, 4.35, 0], [0, 0, 4.29]], "born_charges_e": [{"site": "Ba1", "mean": 2.76, "tensor": [[2.96, 0, 0], [0, 2.96, 0], [0, 0, 2.36]]}, {"site": "Ba2", "mean": 2.8, "tensor": [[2.71, 0, 0], [0, 2.71, 0], [0, 0, 2.97]]}, {"site": "Co", "mean": 2.7, "tensor": [[2.62, 0, 0], [0, 2.62, 0], [0, 0, 2.85]]}, {"site": "Ta", "mean": 6.61, "tensor": [[6.74, 0, 0], [0, 6.74, 0], [0, 0, 6.35]]}, {"site": "O1", "mean": -2.93, "tensor": [[-1.91, 0, 0], [0, -3.98, -1.57], [0, -1.43, -2.91]]}, {"site": "O2", "mean": -2.58, "tensor": [[-2.98, 0.64, -0.77], [0.64, -2.24, 0.44], [-0.81, 0.47, -2.52]]}]}, "structure": {"cell": {"a": 5.781, "c": 7.12}, "sites": [["Ba", "1a", 0, 0, 0], ["Ba", "2d", "1/3", "2/3", 0.3386], ["Co", "1b", 0, 0, 0.5], ["Ta", "2d", "1/3", "2/3", 0.8245], ["O", "3e", 0.5, 0, 0], ["O", "6i", 0.1724, 0.8276, 0.6763]], "relaxed_in": "r²SCAN+U (U = 2.3 eV on Co)", "starting_structure": "a calculated one from the Materials Project"}, "ground_state": {"method": "r²SCAN+U", "program": "dft", "energy_above_hull_meV_per_atom": 0, "magnetic_order": "antiferromagnetic", "kind_of_order_is_decided_in_this_method": false}, "notes_on_the_results": {"notes": ["Those differ slightly, which adds to the error of any difference between the runs, and can by itself fail a check.", "The field's k-mesh was a little too coarse. So HSE06's response is corrected by half of the change that PBEsol+U shows from that mesh to a converged one, since HSE06's electronic permittivity changed by about that share in our tests. Uncorrected, the mean electronic permittivity is 4.28.", "The remaining notes are on the crystal's structure and ground state.", "The magnetic order is undecided, since the lowest states are too close to rank with confidence.", "The gap depends on the order: in r²SCAN+U and on the same k-points, another state, with a net moment of 3.0 μB per formula unit, has a gap that is 0.31 eV narrower."]}, "run_times": {"this_property": ["HSE06 single point (30 atoms, 8 k-points, spin-polarised): 5.5 min on 16 vCPUs (Intel Xeon).", "HSE06 DFPT permittivity and Born charges with their ground state (30 atoms, 8 k-points, spin-polarised): 18 min on 32 vCPUs (AMD EPYC).", "PBEsol+U single point, 2 runs (30 atoms, 24 k-points, spin-polarised): 26 to 31 s each on 4 vCPUs (AMD EPYC).", "PBEsol+U single point (30 atoms, 96 k-points, spin-polarised): 35 s on 16 vCPUs (Intel Xeon).", "PBEsol+U search for the lowest filling of the orbitals (30 atoms, 8 k-points, spin-polarised, light settings): 1.8 min on 4 vCPUs (AMD EPYC).", "PBEsol+U single point with band energies, 2 runs (30 atoms, 96 k-points, spin-polarised): 40 s (bands at 26 k-points) and 76 s (bands at 73 k-points) on 16 vCPUs (Intel Xeon).", "PBEsol+U DFPT permittivity and Born charges with their ground state (30 atoms, 8 k-points, spin-polarised): 2.5 min on 16 vCPUs (Intel Xeon).", "PBEsol+U DFPT permittivity and Born charges with their ground state (30 atoms, 36 k-points, further k-points of its own for the field's response, spin-polarised): 4.1 min on 16 vCPUs (Intel Xeon).", "Together these used 13 vCPU-hours."]}}